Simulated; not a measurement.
{"formula": "ZrO2", "space_group": "P2_1/c", "property": "point defect", "of": {"defect": "Ta on Zr's site"}, "method": {"name": "HSE06 supercell at one k-point, with the atoms held where r²SCAN left them after a search in PBEsol, and corrected for its size", "program": "VASP 6.6.1, with our DFT code for the band gap and the permittivities, and pydefect 0.10.1 for the correction"}, "notes": ["Charges from +1 to −1 were calculated, in a supercell of 72 atoms whose images lie 9.6 Å apart. There, at one mean-value k-point, away from Γ, VASP relaxed ten defect structures with PBEsol, and then, with r²SCAN, the best at each charge that the defect held. A relaxation stops, often at its first step in the second functional, once it is predicted to gain under 4 meV more in the first or 8 meV in the second, and that gain is counted. One that runs out of steps may have up to 50 meV left. The size correction (after Kumagai and Oba) uses a static permittivity of 17 to 23 by axis.", "VASP then ran HSE06 on four of the defect's structures and on the perfect cell, with the atoms held. Those are the states that were stable in r²SCAN or might become so, with any other spin that lay lowest in PBEsol but that neither of the two could hold, and the hybrid hasn't tested any other charge. The valence-band top is the perfect cell's highest level, moved by r²SCAN's step from its k-point to the true top, and the gap of 5.2 eV is HSE06's by our DFT code.", "Where Ta has a partly filled d or f shell, its levels are less sure, since its structures and spins come from semilocal functionals, and a hybrid too can misplace such a shell.", "Only the nearest neighbours are listed, so longer bonds may be left out.", "The remaining notes are on the crystal's structure and ground state.", "The gap in r²SCAN is typically 20 to 30% too narrow, by our tests."], "caution": "Some of these results are doubtful; see the notes after them.", "values": {"host_band_gap_eV": 5.21, "stable_charges": [1, 0], "further_charges_may_be_stable": true, "transition_levels": [{"charges": "+1/0", "above_valence_band_eV": 4.53, "below_conduction_band_eV": 0.68}]}, "structure": {"cell": {"a": 5.154, "b": 5.226, "c": 5.331, "beta": 99.41}, "sites": [["Zr", "4e", 0.2239, 0.0421, 0.2903], ["O", "4e", 0.0503, 0.7573, 0.0222], ["O", "4e", 0.4311, 0.1671, 0.6554]], "relaxed_in": "r²SCAN", "starting_structure": "a calculated one from the Open Quantum Materials Database"}, "ground_state": {"method": "r²SCAN", "program": "our DFT code", "energy_above_hull_meV_per_atom": 0, "magnetic_order": "none"}, "notes_on_the_results": {"notes": ["As the Fermi level rises through the gap, the defect's charge goes from +1 to 0. (+1/0) lies 4.53 eV above the valence-band top and 0.68 eV below the conduction-band bottom. No negative state was found to be stable in the gap (but no starting structure put a second electron into the first one's distortion).", "Counting from the valence-band top, the study from r²SCAN's energies, in the same gap, has (+1/0) at 4.31 eV. That study's energy at a charge of 0 isn't plain r²SCAN's, whose self-interaction tends to spread a carrier. The trapped electron's energy is taken from its orbital, as calculated in the same structure without that carrier.", "At a charge of +1, it has 7 O at 1.95 to 2.22 Å, where Zr had 7 O at 2.05 to 2.27 Å. At a charge of 0, with one unpaired electron and 81% of the atoms' spin on one Ta, it has 7 O at 2.01 to 2.23 Å, where Zr had 7 O at 2.05 to 2.27 Å.", "With self-interaction taken out, the study in r²SCAN traps an electron 0.90 eV from the conduction-band bottom, at a charge of 0. Methods can differ by half an eV or more on such a carrier, even on one structure.", "HSE06 often makes so wide a gap too narrow, by a few tenths of an eV or, in the widest, by over 2 eV, so levels may lie further from one edge or both than is given, and one just inside the true gap may be missed.", "The remaining notes are on the crystal's structure and ground state.", "The crystal's relaxation moved far from the starting structure."], "on_the_method": {"known_error": "Twenty donors' levels were 0.13 eV from measured ones on average, but the eight deeper than 0.1 eV were 0.3 off and the worst 1.2."}}, "run_times": {"this_property": ["Our DFT code, r²SCAN single point (12 atoms, 72 k-points): 22 s on 4 vCPUs (Intel Xeon).", "Our DFT code, HSE06 single point with band energies (12 atoms, 40 k-points, bands at 3 k-points): 31 s on 16 vCPUs (AMD EPYC).", "Our DFT code, r²SCAN single point with band energies (12 atoms, 126 k-points, bands at 4 k-points): 12 s on 4 vCPUs (Intel Xeon).", "Our DFT code, r²SCAN DFPT Γ-point phonons, permittivity and Born charges with their ground state (12 atoms, 72 k-points, further k-points of its own for the field's response): 23 s on 16 vCPUs (AMD EPYC).", "pydefect, finite-size charge corrections, 18 runs: 2 to 3 s each on 4 vCPUs, summing to 49 s.", "Its runs, timed or not, include those on the perfect crystal, and the semilocal search for the defect's structures."]}}